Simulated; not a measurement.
{"formula": "Rb3AgCo2Cl8", "space_group": "P-3m1", "property": "magnetic ordering temperature, exchange couplings and magnons", "method": {"name": "r²SCAN+U+rVV10 (U = 2.3 eV on Co) fit to collinear orders' energies, with a classical Monte Carlo", "program": "The DFT code and UppASD 6.0.2", "known_error": "On oxides and fluorides with a U it was mostly too low, and came within a quarter of the measured ordering temperature for 7 of 9 in our first test but only 1 of 11 in a second, where it gave 0.1 to 2 times the measured one, and it was far too high for a ferromagnetic iodide."}, "notes": ["These values belong to the calculated collinear order, which may well not be the real one, and another order would have others.", "The couplings are from the energies of collinear orders, with the relaxed crystal held. 12 runs were made, in cells of up to 28 atoms. The k-meshes have 16 to 36 points.", "The Curie–Weiss temperature is much rougher than an ordering temperature, and can have the wrong sign where couplings compete.", "A coupling's neighbours are the number of such pairs that an atom of its first site has, on average.", "With the same couplings, quantum spins S would have mean-field and Curie–Weiss temperatures (S + 1)/S times as large as these classical ones.", "With a U the couplings and magnons may still be too strong. Classical spins order too low, which can hide that in the temperature.", "The remaining notes are on the crystal's structure and ground state.", "In our tests on five chlorides and bromides, the gap in r²SCAN with a U was up to 1.5 eV too narrow.", "r²SCAN+U+rVV10 can choose the wrong magnetic order, or give one to a crystal that really has none."], "caution": "Some of these results are doubtful; see the notes after them.", "structure": {"cell": {"a": 7.097, "c": 9.117}, "sites": [["Rb", "1a", 0, 0, 0], ["Rb", "2d", "1/3", "2/3", 0.3817], ["Ag", "1b", 0, 0, 0.5], ["Co", "2d", "1/3", "2/3", 0.7977], ["Cl", "2d", "1/3", "2/3", 0.0411], ["Cl", "6i", 0.1657, 0.8343, 0.6914]], "relaxed_in": "r²SCAN+U+rVV10 (U = 2.3 eV on Co)", "starting_structure": "a calculated one from the Alexandria database"}, "values": {"neel_temperature_K": null, "mean_field_temperature_K": null, "curie_weiss_temperature_K": -28, "model_keeps_the_order": null, "magnon_bandwidth_meV": null, "mean_spins_with_what_they_induce_μB": {"Co": 3.0}, "chief_couplings": [{"pair": "Co–Co", "distance_Å": 6.8, "neighbours": 3, "spins": "67% opposed", "J_meV": -0.83}, {"pair": "Co–Co", "distance_Å": 7.1, "neighbours": 6, "spins": "67% opposed", "J_meV": -0.81}]}, "ground_state": {"method": "r²SCAN+U+rVV10", "program": "dft", "energy_above_hull_meV_per_atom": 34, "magnetic_order": "antiferromagnetic"}, "notes_on_the_results": {"notes": ["They are fitted to E = −Σ J e·e over pairs of unit vectors, so a positive J favours parallel spins. There are 5 couplings, out to 9.1 Å, which take in those of longer bonds. Of the couplings, 3 are too small to tell from none, and taken as none. The fit misses the energies by 0.10 meV per spin, where those energies span 5.0 meV per spin. So large a misfit could hide weak couplings that matter, so the results are rough.", "All of one atom's couplings add up to: Co +2.45 meV. In such a sum each counts as positive where it favours this order. In the model, parallel spins lie 4.9 meV per spin above this order, with the structure held.", "Cooled in UppASD, the model ends in a spiral or canted state, 0.10 meV per spin below this order. That gain is 7.2% of the cooled state's energy. In that state the Co–Co pairs at 7.10 Å that are parallel in this order have a mean cosine of −0.31, and the Co–Co pairs at 7.10 Å that are opposed in this order have a mean cosine of −0.53. The gain is under twice what the fit misses its own energies by, so it doesn't show which state is really lower.", "In a classical Monte Carlo (UppASD) the cooled state orders at 2.2 K, against 10 K in mean field. Since that state isn't the collinear order that was calculated, neither of its temperatures is given as a value. In two directions or three the order has next to no stiffness against a slow twist, since its couplings are weak there, or cancel. The Monte Carlo's figure then rests on what little holds the order together, and on the shape of the sample that was simulated, so it isn't given as a value. Whether and where the real crystal orders would also depend on quantum fluctuations and on the anisotropy, which is left out."]}, "run_times": {"this_property": ["r²SCAN+U+rVV10 single point, 10 runs (28 atoms, spin-polarised): from 12 s to 38 s (both of those: 18 k-points) on 16 vCPUs, summing to 4.2 min.", "r²SCAN+U+rVV10 single point, 2 runs (14 atoms, 36 k-points, spin-polarised): 24 to 31 s each on 4 vCPUs (Intel Xeon).", "UppASD, classical Heisenberg Monte Carlo temperature scan with the model's ground state (4 spins and 18 couplings per cell, supercells of some thousands of spins): 61 s on 16 vCPUs (AMD EPYC).", "Together these used 88 vCPU-minutes."]}}